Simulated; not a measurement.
{"formula": "BaLa2Te3", "space_group": "Immm", "property": "plasma frequency and Fermi velocity", "method": {"name": "r²SCAN+rVV10", "program": "The DFT code and BoltzTraP2 26.3.1", "known_error": "In our tests on 28 metals, its plasma frequencies missed the measured ones by 13% in the median and were mostly too high, most of all in the magnets Fe and FeSn, at 1.7 and 2.6 times the measured."}, "notes": ["BoltzTraP2 interpolated the bands from 1173 irreducible k-points. The sums over the Fermi surface are at 300 K, without spin–orbit coupling. The plasma frequency is Drude's, unscreened. All electrons are taken to have one mean free path λ, which isn't calculated. Correlations that make electrons heavier are left out."], "caution": "The crystal's structure or ground state is in some doubt; see the notes after the results.", "structure": {"cell": {"a": 4.649, "b": 6.634, "c": 14.093}, "sites": [["Ba", "2a", 0, 0, 0], ["La", "4i", 0, 0, 0.3381], ["Te", "2d", 0.5, 0, 0.5], ["Te", "4j", 0.5, 0, 0.1768]], "relaxed_in": "r²SCAN+rVV10", "starting_structure": "a calculated one from the Alexandria database"}, "values": {"plasma_frequency_eV": 3.86, "rms_fermi_velocity_1e5_m_per_s": 6.39, "resistivity_times_mean_free_path_1e-16_ohm_m2": 21.6, "lowest_plasma_frequency_eV": 3.51, "highest_plasma_frequency_eV": 4.08, "resistivity_times_mean_free_path_along_best_axis_1e-16_ohm_m2": 18.8, "resistivity_times_mean_free_path_along_worst_axis_1e-16_ohm_m2": 26.2}, "ground_state": {"method": "r²SCAN+rVV10", "program": "dft", "energy_above_hull_meV_per_atom": 43, "magnetic_order": "none"}, "notes_on_the_results": {"notes": ["The plasma frequency is 4.08 eV along a, 3.97 along b and 3.51 along c, with a root mean square of 3.86. On their own k-mesh, these sums have 0.51 states per eV and atom at the Fermi level.", "The resistivity times λ is 18.8 × 10⁻¹⁶ Ω m² along a, 21.2 along b and 26.2 along c, with a harmonic mean of 21.6.", "The remaining notes are on the crystal's structure and ground state.", "Another structure of this formula, one from OQMD in space group P-3m1, lies 29 meV per atom below the crystal."]}, "run_times": {"this_property": ["r²SCAN+rVV10 single point with band energies (6 atoms, 192 k-points, bands at 65 k-points): 15 s on 4 vCPUs (Intel Xeon).", "r²SCAN+rVV10 single point with band energies, 6 runs (6 atoms, 192 k-points): from 10 s (bands at 320 k-points) to 38 s (bands at 1,173 k-points) on 16 vCPUs, summing to 1.9 min.", "BoltzTraP2, band interpolation and Boltzmann transport, 4 runs (6 atoms, 4 bands): from 3 s (159 irreducible k-points) to 8 s (1,173 irreducible k-points) on 4 vCPUs (Intel Xeon), summing to 19 s.", "Together these used 32 vCPU-minutes."]}}